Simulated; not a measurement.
{"formula": "HfHSBr", "space_group": "R3m", "property": "spin–orbit splittings at the band edges", "method": {"name": "r²SCAN with spin–orbit coupling", "program": "dft", "known_error": "In our tests on 11 semiconductors with no atom heavier than tellurium, r²SCAN's split-off energies were typically 5% under the measured ones (in Carrier and Wei, arXiv:cond-mat/0403409), while its gaps are usually too narrow, and its spin splittings have had only one test against measurement (Sakano et al., arXiv:1205.3005)."}, "notes": ["The bands, and so the gap, were made self-consistent with spin–orbit coupling, with no atom moved.", "Coordinates of k are in the reciprocal axes of the conventional cell.", "The remaining notes are on the crystal's structure and ground state.", "The gap in r²SCAN+rVV10 is typically 20 to 30% too narrow, by our tests.", "With spin–orbit coupling a gap in r²SCAN+rVV10 is usually too narrow, so it needn't be nearer the real one than the gap without."], "values": {"r²SCAN_gap_without_the_coupling_eV": 2.55, "r²SCAN_gap_with_the_coupling_eV": 2.44, "valence_top_at": "near k = (0.08, 0.02, 1.43)", "conduction_bottom_at": "near k = (0.2, 0, 0.07)", "valence_spin_splitting_meV": 62, "conduction_spin_splitting_meV": 130}, "structure": {"cell": {"a": 3.514, "c": 19.834}, "sites": [["Hf", "3a", 0, 0, 0], ["H", "3a", 0, 0, 0.3407], ["S", "3a", 0, 0, 0.5887], ["Br", "3a", 0, 0, 0.7649]], "relaxed_in": "r²SCAN+rVV10", "starting_structure": "a calculated one from the Alexandria database"}, "ground_state": {"method": "r²SCAN+rVV10", "program": "dft", "energy_above_hull_meV_per_atom": 0, "magnetic_order": "none"}, "notes_on_the_results": {"notes": ["Without the coupling, neither edge is a threefold level that lies clear of the other bands, so no split-off energy is given.", "Spins at the valence edge: the band's two branches lie 62 meV apart. The edge lies 0.183 Å⁻¹ from the zone-boundary point k = (0, 0, 1.5), where time reversal makes them meet, and 149 meV higher than the band there. That is more than the splitting, so the edge has been moved by something else, and no linear coefficient describes it. Close to that point the band's branches part by 2αk, with α of 0.19 eV Å across [0 0 1] and next to nothing along it, which doesn't count as the edge's.", "Spins at the conduction edge: the band's two branches lie 128 meV apart. The edge is a valley away from the k-points at which time reversal makes them meet, so it has no linear coefficient. Of such points the band comes nearest to the edge at the zone-boundary point k = (0, 0, 1.5), 227 meV higher, near which its branches part by 2αk, with α of 0.29 eV Å across [0 0 1] and next to nothing along it."]}, "run_times": {"this_property": ["r²SCAN single point, 2 runs (4 atoms): 5 s (196 k-points) and 7 s (578 k-points) on 4 vCPUs (AMD EPYC).", "r²SCAN single point with band energies, 5 runs (4 atoms, 196 k-points): from 4 s (bands at 11 k-points) to 8 s (bands at 100 k-points) on 4 vCPUs (AMD EPYC), summing to 32 s.", "r²SCAN+SOC single point with band energies (4 atoms, 196 k-points, with a search for the band edges over many further k-points): 17 s on 4 vCPUs (AMD EPYC).", "Together these used 4.1 vCPU-minutes."]}}